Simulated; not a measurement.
{"formula": "KMnP", "space_group": "P4/nmm", "property": "refractive index and optical absorption", "method": {"name": "r²SCAN by independent particles, moved to HSE06's gap, without excitons, local fields, phonons or spin–orbit coupling", "program": "dft", "known_error": "We have no test on magnets, and in our tests on 54 other crystals with direct gaps over 1.2 eV, it missed the refractive index measured below the gap by 3% on average."}, "notes": ["In a magnet one shift for all transitions is crude, and those within an ion's own shell, which colour many such crystals, are missing.", "The onsets share the error of HSE06's gap. In our tests on 44 magnetic insulators of 3d metals, HSE06 missed the measured gap, mostly an edge of absorption, by 0.7 eV on average, and was usually too wide.", "The remaining notes are on the crystal's structure and ground state.", "r²SCAN can choose the wrong magnetic order, or give one to a crystal that really has none."], "caution": "Some of these results are doubtful; see the notes after them.", "structure": {"origin_choice": 2, "cell": {"a": 4.215, "c": 7.688}, "sites": [["K", "2c", 0.25, 0.25, 0.3531], ["Mn", "2a", 0.75, 0.25, 0], ["P", "2c", 0.25, 0.25, 0.8256]], "relaxed_in": "r²SCAN", "starting_structure": "a measured one from the Crystallography Open Database"}, "values": {"refractive_index_at_long_wavelengths": 2.65, "electronic_permittivity": 7.0, "refractive_index_at_589_nm": 3.24, "refractive_index_at_589_nm_by_polarisation": {"across c": 3.44, "along c": 2.82}, "birefringence_at_long_wavelengths": 0.255, "birefringence_at_589_nm": 0.616, "abbe_number": null, "onset_of_direct_absorption_at_1_per_μm_eV": 2.08, "onset_above_band_gap_eV": 0.03, "onset_of_direct_absorption_at_10_per_μm_eV": 2.49, "direct_absorption_at_589_nm_per_μm": 1.9, "efficiency_of_an_ideal_solar_cell_0.5_μm_thick_by_direct_absorption_percent": 20.7}, "ground_state": {"method": "r²SCAN", "program": "dft", "energy_above_hull_meV_per_atom": 0, "magnetic_order": "antiferromagnetic"}, "notes_on_the_results": {"notes": ["Every transition is moved up by 0.65 eV, which makes the least direct gap 2.05 eV, as in HSE06. That is also its band gap.", "The transition across r²SCAN's least direct gap is allowed: its Kane energy 2|p|²/m is 1.36 eV, as a mean over polarisations (2.0 across c and 0.00 along c). That is summed over the 4 transitions within about 0.03 eV of the lowest.", "Some polarisation reaches 1 per μm at 2.07 eV, and at 2.28 eV all of them do, a spread of 0.21 eV. By axis, it is first reached at 2.07 eV across c and 2.28 eV along c.", "Up to 9 eV, the mean ε₂, smoothed, has peaks of 9.3 at 3.3 eV, 6.5 at 5.2 eV, 6.1 at 6.1 eV and 6.3 at 6.7 eV.", "Light of 589 nm lies above the direct gap, so the index there is the real part of a complex one, which we haven't tested and which can change fast with the wavelength. The mean index rises by 0.7369 from 656 to 486 nm, for an Abbe number of 3.0, which doesn't count, since the crystal absorbs at or near those wavelengths.", "Sunlight (AM1.5G) offers 13.5 mA/cm² above the band gap of 2.05 eV, of which a film 500 nm thick on a mirror, with no reflection at its front, absorbs 12.9. With only the radiative loss of a perfect absorber with that gap, a film's efficiency would be 20.7%.", "The remaining notes are on the crystal's structure and ground state.", "Without a U, the gap in r²SCAN of a compound with moments on an open d shell can be several times too narrow."]}, "run_times": {"this_property": ["HSE06 single point with band energies (12 atoms, 36 k-points, bands at 4 k-points, spin-polarised): 28 s on 16 vCPUs (AMD EPYC).", "r²SCAN single point with independent-particle optics (12 atoms, 243 k-points, 72 empty bands, spin-polarised): 11 min on 4 vCPUs (AMD EPYC).", "r²SCAN single point with independent-particle optics (12 atoms, 243 k-points, 1 k-point for the optics, 38 empty bands, spin-polarised): 13 s on 16 vCPUs (Intel Xeon).", "Together these used 55 vCPU-minutes."]}}